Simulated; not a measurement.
{"formula": "Mg2FeCoGe2", "space_group": "Ibam", "property": "magnetic ground state among collinear orders", "method": {"name": "r²SCAN", "program": "dft", "known_error": "On metals of V to Ni other than oxides and halides in our tests, it told rightly whether a magnet has a net moment or is an antiferromagnet in 82 of 96, made strong magnets' net moments 14% too large on average, and gave moments to 13 of 22 that have no magnetic order. Its competing phases and elements may have used any of our builds. Put on one zero, their energies agreed within 0.13 meV per atom in nine of ten, but about one magnetic run in fifty ended in another state."}, "notes": ["The moments are spins alone, and a site's is that within a sphere whose radius is about 0.4 of its atom's shortest bond.", "The polarisation is averaged over about 0.1 eV.", "Moments that are too large can reverse the polarisation's sign, as they do in iron.", "r²SCAN puts the magnetic metals Cr, Fe and Co too low in energy beside many of their compounds, so one that has been made can seem unstable, most of all where that element is among its competing phases.", "In our tests r²SCAN made most magnetic metals' net moments too large, a few by over half. A weak moment can be several times too large, and even a large one may not be real."], "caution": "Some of these results are doubtful; see the notes after them.", "values": {"magnetic_order": "ferrimagnetic", "kind_of_order_is_decided_in_this_method": true, "net_moment_μB_per_formula_unit": 0.97, "magnetisation_T": 0.12, "site_moments_μB": {"Fe": 2.5, "Co": -1.49, "Ge": -0.03}, "spin_polarisation_at_fermi_level_percent": 39, "list_of_orders": [{"order": "the ground state's order (spins opposed in none of the Fe–Fe pairs at 2.73 Å, none of the Co–Co pairs at 2.73 Å, all of the Co–Fe pairs at 2.81 Å and all at 6.25 Å)", "energy_meV_per_magnetic_atom": 0}, {"order": "spins opposed in none of the Fe–Fe pairs at 2.73 Å, none of the Co–Co pairs at 2.73 Å, all of the Co–Fe pairs at 2.81 Å and none at 6.25 Å", "energy_meV_per_magnetic_atom": 25}, {"order": "spins opposed in none of the Fe–Fe pairs at 2.73 Å, all of the Co–Co pairs at 2.73 Å, half of the Co–Fe pairs at 2.81 Å and half at 6.25 Å", "energy_meV_per_magnetic_atom": 50}, {"order": "spins opposed in all of the Fe–Fe pairs at 2.73 Å, none of the Co–Co pairs at 2.73 Å, half of the Co–Fe pairs at 2.81 Å and half at 6.25 Å", "energy_meV_per_magnetic_atom": 54}]}, "structure": {"cell": {"a": 5.611, "b": 12.496, "c": 5.466}, "sites": [["Mg", "8j", 0.247, 0.3376, 0], ["Fe", "4a", 0, 0, 0.25], ["Co", "4b", 0.5, 0, 0.25], ["Ge", "8j", 0.2524, 0.1167, 0]], "relaxed_in": "r²SCAN", "starting_structure": "a calculated one from the Alexandria database"}, "ground_state": {"method": "r²SCAN", "program": "dft", "energy_above_hull_meV_per_atom": 80}, "notes_on_the_results": {"notes": ["By their coarse meshes of k-points, the list's energies can be several meV off.", "Spins are parallel out to 2.73 Å, and opposed in all of the Co–Fe pairs at 2.81 Å and in all at 3.92 Å.", "This is the lowest state found from 19 collinear starts. The list's distances and energies, per Fe or Co atom, are from rougher runs with fewer k-points, on the structure relaxed from parallel spins. Some spins of a parallel start turned over by themselves, so there is no relaxed parallel state to compare with. The list leaves out further states, from +55 up."]}}